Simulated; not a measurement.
{"formula": "Co8RhS8", "space_group": "Fm-3m", "property": "orbital make-up of the electronic states", "method": {"name": "r²SCAN, with Löwdin's projections of the states", "program": "our DFT code", "known_error": "In our tests on 61 crystals, our DFT code and VASP agreed within 0.05 eV on a centre and 1 point on a share nine times in ten, but another choice of orbitals often changes a share by 10 to 60% of itself, and typically moves a centre by 0.1 eV, or by 0.3 for an early metal's d and 0.7 for a metal's p."}, "notes": ["Our DFT code projects the states on free atoms' orbitals, made orthogonal by Löwdin's method, and our own script averages over energy, so counts and shares are approximate.", "A shell's centre is the mean energy of the middle 80% of its filled states, over all its element's atoms, and its marks are the means around their 10% and 90% points. Its count includes its share of the bonds, so a formally empty shell has one too.", "Energies are from the Fermi level, and states are counted down to −12 eV, or −17 for S 3p. A shell may have gaps between its marks, so its centre is a mean and needn't be a level. Weight in a distant band can pull a mark far out, and the centre too.", "Densities of states are of both spins, and are converged to about 5%, except beside narrow peaks and in dips. Those at the Fermi level are averaged over about 0.1 eV, so beside a steep edge they take in its tail.", "The rest of the states lies in shells that aren't named, such as most elements' outer s, or in no orbital, as between the atoms. Most metals' empty p shells aren't projected on, so their neighbours' counts and shares take in part of that weight.", "The remaining notes are on the crystal's structure and ground state.", "r²SCAN puts the magnetic metals Cr, Fe and Co too low in energy beside many of their compounds, so this crystal's energy above the hull may be too high."], "caution": "The crystal's structure or ground state is in some doubt; see the notes after the results.", "values": {"filled_shells": {"Co 3d": {"electrons_per_atom": 7.9, "centre_eV": -2.13, "lower_mark_eV": -5.3, "upper_mark_eV": -0.7}, "Rh 4d": {"electrons_per_atom": 8.0, "centre_eV": -3.23, "lower_mark_eV": -6.7, "upper_mark_eV": -1.6}, "S 3p": {"electrons_per_atom": 4.4, "centre_eV": -5.65, "lower_mark_eV": -7.3, "upper_mark_eV": -2.9}}, "states_at_the_fermi_level_per_eV_per_atom": 0.27, "mean_states_per_eV_per_atom_in_ranges_from_the_fermi_level": {"−1.5 to 0 eV": 1.2, "−0.3 to 0 eV": 0.4, "0 to 0.3 eV": 0.39, "0 to 1.5 eV": 0.74}, "shares_at_the_fermi_level_percent": {"Co 3d": 77, "S 3p": 16, "Rh 4d": 1, "the rest": 6}, "states_at_the_fermi_level_per_eV_per_atom_of_its_element": {"Co 3d": 0.45, "Rh 4d": 0.047, "S 3p": 0.095}}, "structure": {"cell": {"a": 9.83}, "sites": [["Co", "32f", 0.3739, 0.3739, 0.3739], ["Rh", "4a", 0, 0, 0], ["S", "8c", 0.25, 0.25, 0.25], ["S", "24e", 0.2438, 0, 0]], "relaxed_in": "r²SCAN", "starting_structure": "a calculated one from the Materials Project"}, "ground_state": {"method": "r²SCAN", "program": "our DFT code", "energy_above_hull_meV_per_atom": 12, "magnetic_order": "antiferromagnetic", "kind_of_order_is_decided_in_this_method": false}, "notes_on_the_results": {"notes": ["Within 1.5 eV of the Fermi level the density of states, per eV and atom and averaged over about 0.1 eV, is highest (2.33) at −1.10 eV. It stays above half of that from −1.73 to −0.78 eV, which reaches beyond those 1.5 eV. Within 1.5 eV of the Fermi level it is lowest (0.22) at +0.45 eV.", "The remaining notes are on the crystal's structure and ground state.", "The magnetic order is undecided, since the lowest states are too close to rank with confidence. DFT often gives a metal weak moments that the real one lacks, so this one's may not be real."]}, "run_times": {"this_property": ["Our DFT code, r²SCAN single point with density of states (17 atoms, 7×7×7 k-mesh, 14×14×14 k-mesh for the density of states, spin-polarised): 2.7 min on 16 vCPUs (AMD EPYC)."]}}